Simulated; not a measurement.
{"material": "amorphous Hf₅₇W₃₈La₅ oxide", "nominal_atomic_percent": {"Hf": 16.99, "La": 1.49, "O": 70.19, "W": 11.33}, "how_its_cells_were_made": "The learned potential PET-MAD-S 1.6 cooled 6 melts of about 100 atoms (starting temperature 4300 to 4500 K) at 94 to 99 K/ps, with its pressure corrected to DFT's, to 45% of their starting temperature, and then to 300 K in a few ps. VASP, in r²SCAN+rVV10 without spin, then relaxed each glass's atoms and volume at 0 K. Springs kept the hot anions from pairing. So fast a quench leaves more disorder than a real glass has, and the composition may really crystallise or unmix.", "cell": "Number 2 of 6. One cell's values scatter about the glass's.", "atoms_in_the_cell": {"Hf": 17, "La": 2, "O": 70, "W": 11}, "structure": {"method": "A learned potential's quench, last relaxed in r²SCAN+rVV10 by our DFT code.", "cubic_cell_side_angstrom": 11.162, "positions_angstrom": {"Hf": [[5.8, 4.82, 1.54], [4.24, 7.61, 7.23], [10.87, 10.28, 6.23], [3.15, 7.08, 10.25], [10.64, 1.87, 8.36], [1.22, 7.37, 5.29], [3.92, 1.7, 2.58], [11.09, 9.93, 3.09], [8.06, 10.83, 3.74], [5.49, 4.7, 9.61], [1.73, 1.85, 5.73], [7.22, 1.37, 9.38], [8.02, 10.26, 0.55], [2.52, 10.41, 8.06], [1.44, 0.88, 0.44], [3.27, 7.11, 2.81], [8.33, 3.35, 3.87]], "La": [[8.86, 5.22, 9.59], [1.24, 4.0, 2.7]], "O": [[7.76, 3.76, 1.95], [10.83, 1.7, 1.25], [6.09, 11.1, 10.75], [10.93, 0.41, 9.97], [6.85, 4.59, 4.47], [10.97, 8.74, 4.81], [2.56, 2.32, 3.98], [8.28, 1.27, 0.27], [2.28, 3.24, 7.26], [11.05, 9.21, 8.21], [0.03, 8.14, 2.07], [6.93, 5.19, 10.86], [3.9, 10.97, 3.6], [6.17, 2.83, 9.91], [6.22, 1.11, 7.64], [9.26, 4.31, 5.55], [8.81, 2.45, 8.85], [4.5, 6.33, 8.76], [7.28, 8.4, 0.71], [9.87, 9.33, 10.91], [6.26, 8.39, 7.45], [9.76, 6.7, 0.02], [3.73, 3.38, 9.57], [9.36, 10.29, 2.13], [8.16, 10.5, 9.55], [1.06, 2.53, 9.83], [5.52, 3.45, 6.53], [5.15, 2.98, 1.85], [5.17, 1.91, 4.44], [7.75, 8.67, 3.84], [2.74, 6.8, 6.34], [5.16, 6.18, 5.94], [4.35, 8.85, 10.9], [6.78, 10.37, 2.19], [1.09, 7.71, 10.29], [7.78, 2.2, 5.55], [3.73, 0.37, 0.89], [0.75, 5.45, 0.93], [1.65, 6.24, 3.71], [11.08, 6.16, 6.34], [1.99, 5.45, 9.37], [2.35, 2.39, 1.38], [4.39, 10.83, 8.77], [3.06, 8.48, 8.62], [2.35, 8.73, 3.96], [7.88, 6.49, 6.03], [10.9, 4.09, 8.14], [6.83, 6.44, 2.43], [10.91, 2.3, 6.34], [9.64, 3.7, 0.02], [10.08, 3.48, 2.91], [4.3, 5.49, 2.73], [3.26, 0.47, 6.28], [1.23, 11.16, 4.74], [6.94, 5.09, 8.02], [9.69, 0.17, 7.71], [1.0, 3.98, 5.11], [8.91, 9.25, 6.41], [2.35, 10.88, 10.09], [4.94, 8.34, 2.84], [6.63, 10.98, 5.23], [1.2, 10.74, 1.83], [9.89, 11.0, 4.57], [4.44, 5.51, 0.02], [4.24, 9.25, 5.88], [8.74, 7.5, 8.6], [1.04, 0.56, 7.48], [1.7, 9.37, 6.42], [2.59, 7.31, 1.04], [8.3, 1.53, 2.98]], "W": [[6.69, 8.22, 2.46], [3.04, 10.2, 4.93], [10.01, 10.14, 9.33], [6.2, 1.46, 5.84], [0.22, 7.11, 0.58], [6.4, 4.98, 6.18], [7.94, 7.93, 7.09], [9.22, 2.55, 1.26], [2.14, 3.73, 8.98], [10.86, 4.36, 6.28], [4.35, 10.59, 10.59]]}}, "density": {"method": "The volume that VASP's r²SCAN+rVV10 gave after the learned potential's quench.", "known_error": "It was 4% from the measured density (root mean square) in 45 oxide glasses and dense films.", "g_per_cm3": 7.71}, "thermal_conductivity": {"method": "Calculated by the harmonic theory of Allen and Feldman, in r²SCAN+rVV10 without spin, by our plane-wave PAW DFT code. That relaxed the cell's atoms again at its volume, to 0.003 eV/Å, and found its force constants by perturbation theory, at 500 eV and Γ. They were interpolated to 4×4×4 wavevectors, with the long-ranged forces of the Born charges. A mode's diffusivity sums its couplings to the others by the heat flux, and we gave that sum's delta function a Gaussian's standard deviation of 1.1 meV, which is four spacings of the lower half of the modes. The modes have Bose–Einstein statistics, and the structure is frozen at every temperature. Anharmonicity, the long free paths of sound waves, any electrons' heat and a film's interfaces are left out.", "known_error": "It usually reads low, and it failed its check on films. For about 55 bulk oxide glasses at room temperature, it gave a median 0.8 of the measured value, and 0.65 to 1.1 for eight in ten. About a quarter of those were measured as diffusivities, which we multiplied by our own heat capacities. For 19 oxide and nitride films the median was 0.8 too, but that range was 0.5 to 1.6, and it predicted the changes between one laboratory's films no better than assuming none. In–Zn and In–Ga–Zn oxides read 0.45 to 0.75, and no oxide of Hf or Zr could be checked. Other temperatures are nearly unchecked, and the cold values can be much lower still, as Si₃N₄'s was at 100 K.", "at_300_k_w_per_m_k": 0.589, "along_x_y_and_z_at_300_k_w_per_m_k": [0.586, 0.551, 0.629], "by_temperature_w_per_m_k": {"100 K": 0.318, "150 K": 0.418, "200 K": 0.491, "250 K": 0.547, "300 K": 0.589, "400 K": 0.645, "500 K": 0.679, "600 K": 0.7}}, "dielectric_response": {"method": "Perturbation theory in r²SCAN+rVV10 by our DFT code, on a shifted 2×2×2 mesh, with the ions' part from the harmonic modes at Γ. One soft mode can dominate that part in a cell.", "known_error": "These weren't themselves checked against measurements. In 356 oxide cells both constants were a median 2% above those of a method in VASP, whose static constant erred by about 25% against measured oxides. That one was 1.6 to 1.8 times too high for five of nine films with much La or Zr, and only 0.4 to 0.6 of the four highest measured constants, those of Nb₂O₅, SrTa₂O₆, LaLuO₃ and a bismuth borate.", "electronic_dielectric_constant": 4.05, "static_dielectric_constant": 15.3, "mean_born_charges_e": {"Hf": 5.2, "La": 4.61, "O": -2.22, "W": 5.27}}, "run_times": ["r²SCAN+rVV10 relaxation, perturbation theory with a field and Allen–Feldman sums in our DFT code (100 atoms): 754 s on 16 vCPUs (AMD EPYC)."]}